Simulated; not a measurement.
{"material": "amorphous Ga₀.₉Sr₀.₁O₁.₄₅ on GaN", "family": "amorphous insulators on GaN and silicon carbide", "design": {"channel": "GaN", "host": "Ga", "guest": "Sr", "share": 0.1, "nitrogen": 0}, "what": "one periodic stack of amorphous Ga₀.₉Sr₀.₁O₁.₄₅ and GaN(0001), with two interfaces", "formula": "Ga166Sr5H18N120O83", "method": "Quenched from the melt with the learned potential PET-MAD, and partly relaxed in r²SCAN with the channel's inner planes held. The barriers use this stack's line-up, HSE06 edges for the channel, and dielectric-dependent PBE0 edges for the vibrating glass. The channel is two mirrored halves, whose backs are capped with hydrogen and face each other across a gap.", "check_against_measurements": {"summary": "Barriers for holes were compared with 18 photoemission values from three groups, mostly of simple oxides on GaN. A change of insulator within one group's values was 0.63 eV off, against 1.03 eV for predicting no change, but among the metal oxides alone it was hardly better than predicting no change. Barriers for electrons failed the same check (1.6 eV off, no better than no change), and oxynitrides, the interface's own dipole and the other properties are unchecked.", "properties": {"barrier for holes": {"bar": "missed, with an error in a change of 0.63 eV, where 0.5 was allowed and predicting no change gives 1.03", "least_change_taken_as_resolved": "0.65 eV"}}, "failed": {"barrier for electrons": "an error in a change of 1.63 eV, against a bar of 0.50 and 1.60 for predicting no change"}}, "known_limit": "Against 12 measured cases on GaN and SiC, ten of this method's conduction edges were within about 0.8 eV, as often high as low. MgO's was about 3 eV too low, and that of an oxide of Al and Ti 1.5 eV too high. So a change in the barrier for electrons between insulators was no better than predicting none.", "caveats": ["By our own rule, a cell is partly crystallised if its cations' strongest Bragg peak is over half a perfect crystal's. Glassy ones have 0.15 to 0.4 of it, and some lie between.", "The hybrid's gaps of these glasses can miss those of real films by about 2 eV either way. Silica's is 9.9 eV against a measured 8.9 (Afanas'ev and Stesmans, 2000), and MgO's barriers on GaN are 2.3 eV for holes and 0.1 for electrons, against a measured 1.2 and 2.8 (Supardan and colleagues, 2019)."], "against_photoemission": "This very pair wasn't compared. In the check's Ga₂O₃ on GaN, the insulator's conduction edge over the channel's valence edge is 0.38 eV below one group's measured value, and the barrier for holes is within 0.1 eV of one group's measured value. This design may miss by another amount.", "quench_ps": 14.1, "partly_crystallised": false, "strongest_bragg_peak_of_the_cations": 0.306, "barriers_ev": {"electrons": 0.296, "holes": 1.435}, "r2scan_gap_at_one_k_point_ev": 2.015, "largest_force_left_ev_angstrom": 0.09, "structure_from_learned_potential": {"lattice_angstrom": [[9.567, 5.524, 0.0], [-9.567, 5.524, 0.0], [0.0, 0.0, 46.109]], "sites_fractional": [["Ga", 0.0045, 0.4985, 0.6089], ["Ga", 0.1656, 0.828, 0.6063], ["Ga", 0.9974, 0.9896, 0.6062], ["Ga", 0.1705, 0.3288, 0.6088], ["Ga", 0.332, 0.6604, 0.6079], ["Ga", 0.3317, 0.1599, 0.6047], ["Ga", 0.499, 0.4958, 0.6076], ["Ga", 0.6664, 0.829, 0.6091], ["Ga", 0.5022, 0.997, 0.6093], ["Ga", 0.671, 0.3318, 0.6064], ["Ga", 0.835, 0.6598, 0.6085], ["Ga", 0.8421, 0.1695, 0.6127], ["N", 0.1679, 0.6633, 0.5938], ["N", 0.3347, 0.9941, 0.5938], ["N", 0.164, 0.1598, 0.5935], ["N", 0.3346, 0.4962, 0.5938], ["N", 0.4996, 0.8293, 0.595], ["N", 0.5003, 0.3291, 0.5938], ["N", 0.6688, 0.6623, 0.5951], ["N", 0.8329, 0.9987, 0.5959], ["N", 0.6715, 0.1632, 0.5959], ["N", 0.838, 0.4972, 0.594], ["N", 0.9978, 0.824, 0.5931], ["N", 0.0055, 0.3328, 0.5952], ["Ga", 0.1666, 0.6656, 0.5519], ["Ga", 0.3339, 0.9988, 0.5517], ["Ga", 0.166, 0.1664, 0.5516], ["Ga", 0.3332, 0.4994, 0.552], ["Ga", 0.4998, 0.8327, 0.5526], ["Ga", 0.5004, 0.3335, 0.5516], ["Ga", 0.6672, 0.6664, 0.5526], ["Ga", 0.8327, 0.0006, 0.553], ["Ga", 0.6679, 0.1656, 0.553], ["Ga", 0.8347, 0.5003, 0.552], ["Ga", 0.9995, 0.8318, 0.5514], ["Ga", 0.0004, 0.333, 0.5529], ["N", 0.0, 0.5, 0.5383], ["N", 0.1667, 0.8333, 0.5383], ["N", 0.0, 0.0, 0.5383], ["N", 0.1667, 0.3333, 0.5383], ["N", 0.3333, 0.6667, 0.5383], ["N", 0.3333, 0.1667, 0.5383], ["N", 0.5, 0.5, 0.5383], ["N", 0.6667, 0.8333, 0.5383], ["N", 0.5, 0.0, 0.5383], ["N", 0.6667, 0.3333, 0.5383], ["N", 0.8333, 0.6667, 0.5383], ["N", 0.8333, 0.1667, 0.5383], ["Ga", 0.0, 0.5, 0.4959], ["Ga", 0.1667, 0.8333, 0.4959], ["Ga", 0.0, 0.0, 0.4959], ["Ga", 0.1667, 0.3333, 0.4959], ["Ga", 0.3333, 0.6667, 0.4959], ["Ga", 0.3333, 0.1667, 0.4959], ["Ga", 0.5, 0.5, 0.4959], ["Ga", 0.6667, 0.8333, 0.4959], ["Ga", 0.5, 0.0, 0.4959], ["Ga", 0.6667, 0.3333, 0.4959], ["Ga", 0.8333, 0.6667, 0.4959], ["Ga", 0.8333, 0.1667, 0.4959], ["N", 0.1667, 0.6667, 0.482], ["N", 0.3333, 1.0, 0.482], ["N", 0.1667, 0.1667, 0.482], ["N", 0.3333, 0.5, 0.482], ["N", 0.5, 0.8333, 0.482], ["N", 0.5, 0.3333, 0.482], ["N", 0.6667, 0.6667, 0.482], ["N", 0.8333, 1.0, 0.482], ["N", 0.6667, 0.1667, 0.482], ["N", 0.8333, 0.5, 0.482], ["N", 0.0, 0.8333, 0.482], ["N", 1.0, 0.3333, 0.482], ["Ga", 0.1667, 0.6667, 0.4395], ["Ga", 0.3333, 1.0, 0.4395], ["Ga", 0.1667, 0.1667, 0.4395], ["Ga", 0.3333, 0.5, 0.4395], ["Ga", 0.5, 0.8333, 0.4395], ["Ga", 0.5, 0.3333, 0.4395], ["Ga", 0.6667, 0.6667, 0.4395], ["Ga", 0.8333, 1.0, 0.4395], ["Ga", 0.6667, 0.1667, 0.4395], ["Ga", 0.8333, 0.5, 0.4395], ["Ga", 0.0, 0.8333, 0.4395], ["Ga", 1.0, 0.3333, 0.4395], ["N", 0.0, 0.5, 0.4256], ["N", 0.1667, 0.8333, 0.4256], ["N", 0.0, 0.0, 0.4256], ["N", 0.1667, 0.3333, 0.4256], ["N", 0.3333, 0.6667, 0.4256], ["N", 0.3333, 0.1667, 0.4256], ["N", 0.5, 0.5, 0.4256], ["N", 0.6667, 0.8333, 0.4256], ["N", 0.5, 0.0, 0.4256], ["N", 0.6667, 0.3333, 0.4256], ["N", 0.8333, 0.6667, 0.4256], ["N", 0.8333, 0.1667, 0.4256], ["Ga", 0.0, 0.5, 0.3832], ["Ga", 0.1667, 0.8333, 0.3832], ["Ga", 0.0, 0.0, 0.3832], ["Ga", 0.1667, 0.3333, 0.3832], ["Ga", 0.3333, 0.6667, 0.3832], ["Ga", 0.3333, 0.1667, 0.3832], ["Ga", 0.5, 0.5, 0.3832], ["Ga", 0.6667, 0.8333, 0.3832], ["Ga", 0.5, 0.0, 0.3832], ["Ga", 0.6667, 0.3333, 0.3832], ["Ga", 0.8333, 0.6667, 0.3832], ["Ga", 0.8333, 0.1667, 0.3832], ["N", 0.1667, 0.6667, 0.3693], ["N", 0.3333, 1.0, 0.3693], ["N", 0.1667, 0.1667, 0.3693], ["N", 0.3333, 0.5, 0.3693], ["N", 0.5, 0.8333, 0.3693], ["N", 0.5, 0.3333, 0.3693], ["N", 0.6667, 0.6667, 0.3693], ["N", 0.8333, 1.0, 0.3693], ["N", 0.6667, 0.1667, 0.3693], ["N", 0.8333, 0.5, 0.3693], ["N", 0.0, 0.8333, 0.3693], ["N", 1.0, 0.3333, 0.3693], ["H", 0.3333, 1.0, 0.3472], ["H", 0.1667, 0.1667, 0.3472], ["H", 0.3333, 0.5, 0.3472], ["H", 0.5, 0.8333, 0.3472], ["H", 0.6667, 0.6667, 0.3472], ["H", 0.6667, 0.1667, 0.3472], ["H", 0.8333, 0.5, 0.3472], ["H", 0.0, 0.8333, 0.3472], ["H", 1.0, 0.3333, 0.3472], ["Ga", 0.0054, 0.5068, 0.9984], ["Ga", 0.1708, 0.8375, 0.9988], ["Ga", 0.9993, 0.0011, 0.9998], ["Ga", 0.1709, 0.339, 0.0002], ["Ga", 0.3374, 0.6727, 0.0009], ["Ga", 0.332, 0.1734, 0.0009], ["Ga", 0.5066, 0.5073, 0.0024], ["Ga", 0.6666, 0.8362, 0.0009], ["Ga", 0.5014, 0.0046, 0.0007], ["Ga", 0.6667, 0.3364, 0.9992], ["Ga", 0.836, 0.6706, 0.0005], ["Ga", 0.8355, 0.1723, 0.9984], ["N", 0.1696, 0.6711, 0.0141], ["N", 0.3332, 0.0058, 0.014], ["N", 0.1643, 0.1694, 0.014], ["N", 0.3379, 0.506, 0.0147], ["N", 0.5025, 0.8389, 0.0146], ["N", 0.5012, 0.3371, 0.0147], ["N", 0.6722, 0.6736, 0.0149], ["N", 0.8334, 0.0048, 0.0135], ["N", 0.67, 0.1715, 0.0133], ["N", 0.8358, 0.5011, 0.0132], ["N", 0.0037, 0.8365, 0.0137], ["N", 0.0019, 0.338, 0.0126], ["Ga", 0.1667, 0.6672, 0.0561], ["Ga", 0.3328, 0.0003, 0.0561], ["Ga", 0.1663, 0.1669, 0.0563], ["Ga", 0.3338, 0.5009, 0.0566], ["Ga", 0.5003, 0.834, 0.0566], ["Ga", 0.5004, 0.3334, 0.0566], ["Ga", 0.6679, 0.6679, 0.0568], ["Ga", 0.8335, 0.001, 0.0559], ["Ga", 0.6676, 0.1675, 0.0558], ["Ga", 0.8339, 0.4997, 0.0557], ["Ga", 0.001, 0.8338, 0.0559], ["Ga", 1.0, 0.3341, 0.0555], ["N", 0.0, 0.5, 0.0702], ["N", 0.1667, 0.8333, 0.0702], ["N", 0.0, 0.0, 0.0702], ["N", 0.1667, 0.3333, 0.0702], ["N", 0.3333, 0.6667, 0.0702], ["N", 0.3333, 0.1667, 0.0702], ["N", 0.5, 0.5, 0.0702], ["N", 0.6667, 0.8333, 0.0702], ["N", 0.5, 0.0, 0.0702], ["N", 0.6667, 0.3333, 0.0702], ["N", 0.8333, 0.6667, 0.0702], ["N", 0.8333, 0.1667, 0.0702], ["Ga", 0.0, 0.5, 0.1127], ["Ga", 0.1667, 0.8333, 0.1127], ["Ga", 0.0, 0.0, 0.1127], ["Ga", 0.1667, 0.3333, 0.1127], ["Ga", 0.3333, 0.6667, 0.1127], ["Ga", 0.3333, 0.1667, 0.1127], ["Ga", 0.5, 0.5, 0.1127], ["Ga", 0.6667, 0.8333, 0.1127], ["Ga", 0.5, 0.0, 0.1127], ["Ga", 0.6667, 0.3333, 0.1127], ["Ga", 0.8333, 0.6667, 0.1127], ["Ga", 0.8333, 0.1667, 0.1127], ["N", 0.1667, 0.6667, 0.1265], ["N", 0.3333, 1.0, 0.1265], ["N", 0.1667, 0.1667, 0.1265], ["N", 0.3333, 0.5, 0.1265], ["N", 0.5, 0.8333, 0.1265], ["N", 0.5, 0.3333, 0.1265], ["N", 0.6667, 0.6667, 0.1265], ["N", 0.8333, 1.0, 0.1265], ["N", 0.6667, 0.1667, 0.1265], ["N", 0.8333, 0.5, 0.1265], ["N", 0.0, 0.8333, 0.1265], ["N", 1.0, 0.3333, 0.1265], ["Ga", 0.1667, 0.6667, 0.169], ["Ga", 0.3333, 1.0, 0.169], ["Ga", 0.1667, 0.1667, 0.169], ["Ga", 0.3333, 0.5, 0.169], ["Ga", 0.5, 0.8333, 0.169], ["Ga", 0.5, 0.3333, 0.169], ["Ga", 0.6667, 0.6667, 0.169], ["Ga", 0.8333, 1.0, 0.169], ["Ga", 0.6667, 0.1667, 0.169], ["Ga", 0.8333, 0.5, 0.169], ["Ga", 0.0, 0.8333, 0.169], ["Ga", 1.0, 0.3333, 0.169], ["N", 0.0, 0.5, 0.1829], ["N", 0.1667, 0.8333, 0.1829], ["N", 0.0, 0.0, 0.1829], ["N", 0.1667, 0.3333, 0.1829], ["N", 0.3333, 0.6667, 0.1829], ["N", 0.3333, 0.1667, 0.1829], ["N", 0.5, 0.5, 0.1829], ["N", 0.6667, 0.8333, 0.1829], ["N", 0.5, 0.0, 0.1829], ["N", 0.6667, 0.3333, 0.1829], ["N", 0.8333, 0.6667, 0.1829], ["N", 0.8333, 0.1667, 0.1829], ["Ga", 0.0, 0.5, 0.2253], ["Ga", 0.1667, 0.8333, 0.2253], ["Ga", 0.0, 0.0, 0.2253], ["Ga", 0.1667, 0.3333, 0.2253], ["Ga", 0.3333, 0.6667, 0.2253], ["Ga", 0.3333, 0.1667, 0.2253], ["Ga", 0.5, 0.5, 0.2253], ["Ga", 0.6667, 0.8333, 0.2253], ["Ga", 0.5, 0.0, 0.2253], ["Ga", 0.6667, 0.3333, 0.2253], ["Ga", 0.8333, 0.6667, 0.2253], ["Ga", 0.8333, 0.1667, 0.2253], ["N", 0.1667, 0.6667, 0.2392], ["N", 0.3333, 1.0, 0.2392], ["N", 0.1667, 0.1667, 0.2392], ["N", 0.3333, 0.5, 0.2392], ["N", 0.5, 0.8333, 0.2392], ["N", 0.5, 0.3333, 0.2392], ["N", 0.6667, 0.6667, 0.2392], ["N", 0.8333, 1.0, 0.2392], ["N", 0.6667, 0.1667, 0.2392], ["N", 0.8333, 0.5, 0.2392], ["N", 0.0, 0.8333, 0.2392], ["N", 1.0, 0.3333, 0.2392], ["H", 0.3333, 1.0, 0.2613], ["H", 0.1667, 0.1667, 0.2613], ["H", 0.3333, 0.5, 0.2613], ["H", 0.5, 0.8333, 0.2613], ["H", 0.6667, 0.6667, 0.2613], ["H", 0.6667, 0.1667, 0.2613], ["H", 0.8333, 0.5, 0.2613], ["H", 0.0, 0.8333, 0.2613], ["H", 1.0, 0.3333, 0.2613], ["Ga", 0.8258, 0.9838, 0.945], ["O", 0.8474, 0.6615, 0.6496], ["O", 0.8344, 0.1558, 0.9577], ["O", 0.664, 0.838, 0.9601], ["Ga", 0.8244, 0.9932, 0.7773], ["Ga", 0.3626, 0.3833, 0.9431], ["Ga", 0.6208, 0.4161, 0.8395], ["O", 0.2072, 0.3127, 0.6473], ["O", 0.0326, 0.6812, 0.6947], ["Ga", 0.1602, 0.1338, 0.6618], ["O", 0.814, 0.1567, 0.7777], ["O", 0.338, 0.3852, 0.7022], ["O", 0.6535, 0.6808, 0.7502], ["O", 0.3374, 0.8169, 0.6883], ["O", 0.019, 0.5305, 0.8702], ["Sr", 0.5403, 0.0557, 0.879], ["O", 0.5675, 0.3875, 0.7506], ["Ga", 0.6345, 0.6812, 0.8731], ["Ga", 0.1431, 0.2908, 0.7131], ["Ga", 0.1204, 0.7235, 0.8818], ["O", 0.0435, 0.8733, 0.7447], ["O", 0.8482, 0.6202, 0.7427], ["O", 0.1184, 0.3425, 0.7796], ["O", 0.4884, 0.8297, 0.9123], ["O", 0.8006, 0.7969, 0.8545], ["O", 0.8714, 0.7123, 0.7983], ["O", 0.3552, 0.5264, 0.9201], ["O", 0.9812, 0.9911, 0.9603], ["O", 0.4859, 0.4785, 0.6482], ["Ga", 0.3464, 0.855, 0.938], ["O", 0.5134, 0.2517, 0.8586], ["O", 0.3356, 0.1494, 0.6458], ["O", 0.4877, 0.9863, 0.6493], ["O", 0.2816, 0.5403, 0.8641], ["Ga", 0.2249, 0.7884, 0.8247], ["O", 0.9463, 0.2314, 0.7229], ["O", 0.8272, 0.3766, 0.6956], ["O", 0.7836, 0.5312, 0.8575], ["O", 0.0699, 0.781, 0.8459], ["Sr", 0.1476, 0.0211, 0.9233], ["Ga", 0.3605, 0.9089, 0.768], ["O", 0.0589, 0.3026, 0.8471], ["O", 0.2077, 0.7386, 0.7525], ["O", 0.7736, 0.2557, 0.8939], ["O", 0.6591, 0.5285, 0.6921], ["Ga", 0.4744, 0.2626, 0.7812], ["O", 0.6029, 0.45, 0.802], ["O", 0.4825, 0.0125, 0.9614], ["O", 0.8696, 0.0577, 0.9079], ["O", 0.0366, 0.7818, 0.9076], ["Ga", 0.4951, 0.316, 0.6601], ["O", 0.8344, 0.6571, 0.9609], ["O", 0.045, 0.1257, 0.6912], ["O", 0.999, 0.0254, 0.7937], ["Ga", 0.5237, 0.8497, 0.6768], ["O", 0.2021, 0.3706, 0.9612], ["O", 0.1847, 0.1824, 0.741], ["O", 0.1718, 0.8293, 0.9586], ["O", 0.8423, 0.9526, 0.74], ["O", 0.3525, 0.6915, 0.9608], ["Ga", 0.8002, 0.4967, 0.6733], ["O", 0.066, 0.3722, 0.9129], ["Sr", 0.3473, 0.4814, 0.8187], ["Ga", 0.3329, 0.4988, 0.671], ["O", 0.51, 0.9011, 0.7492], ["Ga", 0.9887, 0.6657, 0.9403], ["Ga", 0.5045, 0.3988, 0.7153], ["Ga", 0.8848, 0.7056, 0.8393], ["O", 0.496, 0.3562, 0.9187], ["Ga", 0.8578, 0.0419, 0.7037], ["O", 0.1635, 0.8158, 0.647], ["O", 0.6437, 0.6638, 0.9126], ["O", 0.8845, 0.1979, 0.6511], ["Ga", 0.0355, 0.8697, 0.7858], ["Ga", 0.1976, 0.5858, 0.7728], ["O", 0.4007, 0.8492, 0.8056], ["Ga", 0.0018, 0.8189, 0.6707], ["Ga", 0.7184, 0.1949, 0.808], ["O", 0.4839, 0.2408, 0.6959], ["O", 0.2952, 0.62, 0.6471], ["O", 0.5353, 0.7665, 0.8561], ["Ga", 0.9601, 0.308, 0.7589], ["O", 0.1524, 0.5932, 0.8123], ["O", 0.5262, 0.5265, 0.962], ["O", 0.1429, 0.4449, 0.6908], ["Ga", 0.9559, 0.351, 0.6749], ["Ga", 0.4798, 0.174, 0.9441], ["O", 0.3648, 0.0616, 0.7479], ["O", 0.2208, 0.6853, 0.9129], ["Ga", 0.2052, 0.0312, 0.7293], ["Ga", 0.1906, 0.5247, 0.9388], ["Ga", 0.7083, 0.5656, 0.7714], ["O", 0.0346, 0.5315, 0.9581], ["O", 0.0037, 0.5119, 0.6494], ["Ga", 0.5609, 0.8727, 0.8228], ["O", 0.5669, 0.1682, 0.7875], ["Ga", 0.8382, 0.7825, 0.7321], ["Ga", 0.0207, 0.4424, 0.8356], ["O", 0.0272, 0.9692, 0.6447], ["O", 0.3033, 0.8174, 0.8629], ["Ga", 0.8868, 0.2313, 0.92], ["O", 0.3318, 0.1988, 0.9603], ["O", 0.518, 0.495, 0.8583], ["O", 0.3726, 0.6028, 0.7724], ["O", 0.6631, 0.8501, 0.7934], ["Ga", 0.3686, 0.7077, 0.8828], ["O", 0.6383, 0.3302, 0.9595], ["O", 0.6678, 0.3616, 0.6456], ["O", 0.4925, 0.6693, 0.69], ["Ga", 0.5358, 0.7561, 0.7599], ["Ga", 0.0285, 0.653, 0.7352], ["Ga", 0.6591, 0.6835, 0.6746], ["O", 0.2076, 0.9028, 0.7962], ["Ga", 0.517, 0.6981, 0.9359], ["Ga", 0.1701, 0.373, 0.8813], ["O", 0.3787, 0.0374, 0.9157], ["Ga", 0.8407, 0.442, 0.8855], ["O", 0.6781, 0.9944, 0.6959], ["O", 0.191, 0.9898, 0.6895], ["Sr", 0.6144, 0.146, 0.7254], ["Ga", 0.1709, 0.6603, 0.6703], ["Ga", 0.1569, 0.1982, 0.7801], ["O", 0.8448, 0.8189, 0.6924], ["Sr", 0.8926, 0.0527, 0.8558], ["Ga", 0.4268, 0.3271, 0.8815], ["O", 0.8248, 0.519, 0.9184], ["O", 0.3211, 0.2542, 0.7984], ["O", 0.647, 0.8106, 0.6485], ["O", 0.0194, 0.492, 0.7539], ["O", 0.8423, 0.3658, 0.8209], ["O", 0.6819, 0.0546, 0.8349], ["Ga", 0.6745, 0.518, 0.9375], ["O", 0.2386, 0.2498, 0.8874], ["Ga", 0.3247, 0.9609, 0.668]]}, "structure_after_r2scan": {"lattice_angstrom": [[9.567, 5.524, 0.0], [-9.567, 5.524, 0.0], [0.0, 0.0, 46.109]], "sites_fractional": [["Ga", 0.0046, 0.5, 0.6087], ["Ga", 0.1659, 0.8299, 0.6066], ["Ga", 0.9977, 0.9914, 0.6071], ["Ga", 0.1705, 0.3294, 0.6093], ["Ga", 0.3316, 0.6614, 0.6085], ["Ga", 0.3314, 0.161, 0.6054], ["Ga", 0.4985, 0.4975, 0.6083], ["Ga", 0.6659, 0.8304, 0.6095], ["Ga", 0.5024, 0.9984, 0.6095], ["Ga", 0.6697, 0.3328, 0.6068], ["Ga", 0.8346, 0.6606, 0.6085], ["Ga", 0.8421, 0.1717, 0.6125], ["N", 0.1684, 0.6655, 0.5941], ["N", 0.3349, 0.996, 0.5941], ["N", 0.1642, 0.1608, 0.5939], ["N", 0.3341, 0.4974, 0.5943], ["N", 0.4992, 0.8302, 0.5953], ["N", 0.4993, 0.3306, 0.5941], ["N", 0.6683, 0.6635, 0.5954], ["N", 0.8332, 0.9998, 0.5963], ["N", 0.6711, 0.1648, 0.596], ["N", 0.8372, 0.4977, 0.5941], ["N", 0.998, 0.8261, 0.5936], ["N", 0.0063, 0.3345, 0.5953], ["Ga", 0.1668, 0.666, 0.552], ["Ga", 0.334, 0.9992, 0.5518], ["Ga", 0.166, 0.1665, 0.5518], ["Ga", 0.333, 0.4995, 0.5522], ["Ga", 0.4997, 0.8328, 0.5528], ["Ga", 0.5002, 0.3337, 0.5518], ["Ga", 0.6671, 0.6666, 0.5527], ["Ga", 0.8329, 0.0007, 0.5532], ["Ga", 0.6679, 0.166, 0.553], ["Ga", 0.8345, 0.5003, 0.552], ["Ga", 0.9995, 0.8322, 0.5517], ["Ga", 0.0007, 0.3333, 0.5529], ["N", 0.0, 0.5, 0.5383], ["N", 0.1667, 0.8333, 0.5383], ["N", 0.0, 0.0, 0.5383], ["N", 0.1667, 0.3333, 0.5383], ["N", 0.3333, 0.6667, 0.5383], ["N", 0.3333, 0.1667, 0.5383], ["N", 0.5, 0.5, 0.5383], ["N", 0.6667, 0.8333, 0.5383], ["N", 0.5, 0.0, 0.5383], ["N", 0.6667, 0.3333, 0.5383], ["N", 0.8333, 0.6667, 0.5383], ["N", 0.8333, 0.1667, 0.5383], ["Ga", 0.0, 0.5, 0.4959], ["Ga", 0.1667, 0.8333, 0.4959], ["Ga", 0.0, 0.0, 0.4959], ["Ga", 0.1667, 0.3333, 0.4959], ["Ga", 0.3333, 0.6667, 0.4959], ["Ga", 0.3333, 0.1667, 0.4959], ["Ga", 0.5, 0.5, 0.4959], ["Ga", 0.6667, 0.8333, 0.4959], ["Ga", 0.5, 0.0, 0.4959], ["Ga", 0.6667, 0.3333, 0.4959], ["Ga", 0.8333, 0.6667, 0.4959], ["Ga", 0.8333, 0.1667, 0.4959], ["N", 0.1667, 0.6667, 0.482], ["N", 0.3333, 1.0, 0.482], ["N", 0.1667, 0.1667, 0.482], ["N", 0.3333, 0.5, 0.482], ["N", 0.5, 0.8333, 0.482], ["N", 0.5, 0.3333, 0.482], ["N", 0.6667, 0.6667, 0.482], ["N", 0.8333, 1.0, 0.482], ["N", 0.6667, 0.1667, 0.482], ["N", 0.8333, 0.5, 0.482], ["N", 0.0, 0.8333, 0.482], ["N", 1.0, 0.3333, 0.482], ["Ga", 0.1667, 0.6667, 0.4395], ["Ga", 0.3333, 1.0, 0.4395], ["Ga", 0.1667, 0.1667, 0.4395], ["Ga", 0.3333, 0.5, 0.4395], ["Ga", 0.5, 0.8333, 0.4395], ["Ga", 0.5, 0.3333, 0.4395], ["Ga", 0.6667, 0.6667, 0.4395], ["Ga", 0.8333, 1.0, 0.4395], ["Ga", 0.6667, 0.1667, 0.4395], ["Ga", 0.8333, 0.5, 0.4395], ["Ga", 0.0, 0.8333, 0.4395], ["Ga", 1.0, 0.3333, 0.4395], ["N", 0.0, 0.5, 0.4256], ["N", 0.1667, 0.8333, 0.4256], ["N", 0.0, 0.0, 0.4256], ["N", 0.1667, 0.3333, 0.4256], ["N", 0.3333, 0.6667, 0.4256], ["N", 0.3333, 0.1667, 0.4256], ["N", 0.5, 0.5, 0.4256], ["N", 0.6667, 0.8333, 0.4256], ["N", 0.5, 0.0, 0.4256], ["N", 0.6667, 0.3333, 0.4256], ["N", 0.8333, 0.6667, 0.4256], ["N", 0.8333, 0.1667, 0.4256], ["Ga", 0.0, 0.5, 0.3832], ["Ga", 0.1667, 0.8333, 0.3832], ["Ga", 0.0, 0.0, 0.3832], ["Ga", 0.1667, 0.3333, 0.3832], ["Ga", 0.3333, 0.6667, 0.3832], ["Ga", 0.3333, 0.1667, 0.3832], ["Ga", 0.5, 0.5, 0.3832], ["Ga", 0.6667, 0.8333, 0.3832], ["Ga", 0.5, 0.0, 0.3832], ["Ga", 0.6667, 0.3333, 0.3832], ["Ga", 0.8333, 0.6667, 0.3832], ["Ga", 0.8333, 0.1667, 0.3832], ["N", 0.1667, 0.6667, 0.3693], ["N", 0.3333, 1.0, 0.3693], ["N", 0.1667, 0.1667, 0.3693], ["N", 0.3333, 0.5, 0.3693], ["N", 0.5, 0.8333, 0.3693], ["N", 0.5, 0.3333, 0.3693], ["N", 0.6667, 0.6667, 0.3693], ["N", 0.8333, 1.0, 0.3693], ["N", 0.6667, 0.1667, 0.3693], ["N", 0.8333, 0.5, 0.3693], ["N", 0.0, 0.8333, 0.3693], ["N", 1.0, 0.3333, 0.3693], ["H", 0.3333, 1.0, 0.3472], ["H", 0.1667, 0.1667, 0.3472], ["H", 0.3333, 0.5, 0.3472], ["H", 0.5, 0.8333, 0.3472], ["H", 0.6667, 0.6667, 0.3472], ["H", 0.6667, 0.1667, 0.3472], ["H", 0.8333, 0.5, 0.3472], ["H", 0.0, 0.8333, 0.3472], ["H", 1.0, 0.3333, 0.3472], ["Ga", 0.0016, 0.5054, 0.9984], ["Ga", 0.1677, 0.8359, 0.9987], ["Ga", 0.9957, 0.9996, 0.9999], ["Ga", 0.1676, 0.3378, 0.0004], ["Ga", 0.334, 0.671, 0.0007], ["Ga", 0.3289, 0.1716, 0.001], ["Ga", 0.5028, 0.5054, 0.002], ["Ga", 0.6629, 0.8343, 0.0007], ["Ga", 0.4983, 0.0029, 0.0006], ["Ga", 0.6636, 0.3349, 0.9989], ["Ga", 0.8326, 0.6684, 0.0], ["Ga", 0.8321, 0.1707, 0.9983], ["N", 0.1668, 0.6696, 0.0139], ["N", 0.3304, 0.0042, 0.0139], ["N", 0.1612, 0.1681, 0.014], ["N", 0.3352, 0.505, 0.0146], ["N", 0.4993, 0.8372, 0.0144], ["N", 0.4986, 0.3362, 0.0146], ["N", 0.6692, 0.6718, 0.0145], ["N", 0.8299, 0.0032, 0.0134], ["N", 0.667, 0.1701, 0.0132], ["N", 0.8327, 0.4998, 0.0131], ["N", 0.0004, 0.8346, 0.0134], ["N", 0.9988, 0.3368, 0.0125], ["Ga", 0.1664, 0.6671, 0.056], ["Ga", 0.3324, 0.0001, 0.0561], ["Ga", 0.1658, 0.1667, 0.0563], ["Ga", 0.3336, 0.5008, 0.0565], ["Ga", 0.4999, 0.8338, 0.0565], ["Ga", 0.5002, 0.3335, 0.0565], ["Ga", 0.6676, 0.6676, 0.0566], ["Ga", 0.8329, 0.0008, 0.0559], ["Ga", 0.6671, 0.1674, 0.0557], ["Ga", 0.8334, 0.4996, 0.0556], ["Ga", 0.0005, 0.8334, 0.0558], ["Ga", 0.9995, 0.3339, 0.0555], ["N", 0.0, 0.5, 0.0702], ["N", 0.1667, 0.8333, 0.0702], ["N", 0.0, 0.0, 0.0702], ["N", 0.1667, 0.3333, 0.0702], ["N", 0.3333, 0.6667, 0.0702], ["N", 0.3333, 0.1667, 0.0702], ["N", 0.5, 0.5, 0.0702], ["N", 0.6667, 0.8333, 0.0702], ["N", 0.5, 0.0, 0.0702], ["N", 0.6667, 0.3333, 0.0702], ["N", 0.8333, 0.6667, 0.0702], ["N", 0.8333, 0.1667, 0.0702], ["Ga", 0.0, 0.5, 0.1127], ["Ga", 0.1667, 0.8333, 0.1127], ["Ga", 0.0, 0.0, 0.1127], ["Ga", 0.1667, 0.3333, 0.1127], ["Ga", 0.3333, 0.6667, 0.1127], ["Ga", 0.3333, 0.1667, 0.1127], ["Ga", 0.5, 0.5, 0.1127], ["Ga", 0.6667, 0.8333, 0.1127], ["Ga", 0.5, 0.0, 0.1127], ["Ga", 0.6667, 0.3333, 0.1127], ["Ga", 0.8333, 0.6667, 0.1127], ["Ga", 0.8333, 0.1667, 0.1127], ["N", 0.1667, 0.6667, 0.1265], ["N", 0.3333, 1.0, 0.1265], ["N", 0.1667, 0.1667, 0.1265], ["N", 0.3333, 0.5, 0.1265], ["N", 0.5, 0.8333, 0.1265], ["N", 0.5, 0.3333, 0.1265], ["N", 0.6667, 0.6667, 0.1265], ["N", 0.8333, 1.0, 0.1265], ["N", 0.6667, 0.1667, 0.1265], ["N", 0.8333, 0.5, 0.1265], ["N", 0.0, 0.8333, 0.1265], ["N", 1.0, 0.3333, 0.1265], ["Ga", 0.1667, 0.6667, 0.169], ["Ga", 0.3333, 1.0, 0.169], ["Ga", 0.1667, 0.1667, 0.169], ["Ga", 0.3333, 0.5, 0.169], ["Ga", 0.5, 0.8333, 0.169], ["Ga", 0.5, 0.3333, 0.169], ["Ga", 0.6667, 0.6667, 0.169], ["Ga", 0.8333, 1.0, 0.169], ["Ga", 0.6667, 0.1667, 0.169], ["Ga", 0.8333, 0.5, 0.169], ["Ga", 0.0, 0.8333, 0.169], ["Ga", 1.0, 0.3333, 0.169], ["N", 0.0, 0.5, 0.1829], ["N", 0.1667, 0.8333, 0.1829], ["N", 0.0, 0.0, 0.1829], ["N", 0.1667, 0.3333, 0.1829], ["N", 0.3333, 0.6667, 0.1829], ["N", 0.3333, 0.1667, 0.1829], ["N", 0.5, 0.5, 0.1829], ["N", 0.6667, 0.8333, 0.1829], ["N", 0.5, 0.0, 0.1829], ["N", 0.6667, 0.3333, 0.1829], ["N", 0.8333, 0.6667, 0.1829], ["N", 0.8333, 0.1667, 0.1829], ["Ga", 0.0, 0.5, 0.2253], ["Ga", 0.1667, 0.8333, 0.2253], ["Ga", 0.0, 0.0, 0.2253], ["Ga", 0.1667, 0.3333, 0.2253], ["Ga", 0.3333, 0.6667, 0.2253], ["Ga", 0.3333, 0.1667, 0.2253], ["Ga", 0.5, 0.5, 0.2253], ["Ga", 0.6667, 0.8333, 0.2253], ["Ga", 0.5, 0.0, 0.2253], ["Ga", 0.6667, 0.3333, 0.2253], ["Ga", 0.8333, 0.6667, 0.2253], ["Ga", 0.8333, 0.1667, 0.2253], ["N", 0.1667, 0.6667, 0.2392], ["N", 0.3333, 1.0, 0.2392], ["N", 0.1667, 0.1667, 0.2392], ["N", 0.3333, 0.5, 0.2392], ["N", 0.5, 0.8333, 0.2392], ["N", 0.5, 0.3333, 0.2392], ["N", 0.6667, 0.6667, 0.2392], ["N", 0.8333, 1.0, 0.2392], ["N", 0.6667, 0.1667, 0.2392], ["N", 0.8333, 0.5, 0.2392], ["N", 0.0, 0.8333, 0.2392], ["N", 1.0, 0.3333, 0.2392], ["H", 0.3333, 1.0, 0.2613], ["H", 0.1667, 0.1667, 0.2613], ["H", 0.3333, 0.5, 0.2613], ["H", 0.5, 0.8333, 0.2613], ["H", 0.6667, 0.6667, 0.2613], ["H", 0.6667, 0.1667, 0.2613], ["H", 0.8333, 0.5, 0.2613], ["H", 0.0, 0.8333, 0.2613], ["H", 1.0, 0.3333, 0.2613], ["Ga", 0.818, 0.9797, 0.945], ["O", 0.8475, 0.6614, 0.6495], ["O", 0.8267, 0.1513, 0.9575], ["O", 0.6553, 0.8336, 0.9598], ["Ga", 0.8119, 0.9932, 0.777], ["Ga", 0.3532, 0.378, 0.9424], ["Ga", 0.5863, 0.3811, 0.8333], ["O", 0.2046, 0.3141, 0.6482], ["O", 0.0323, 0.6862, 0.695], ["Ga", 0.1569, 0.1372, 0.6639], ["O", 0.7764, 0.1418, 0.7747], ["O", 0.3356, 0.3903, 0.7042], ["O", 0.6442, 0.6787, 0.7478], ["O", 0.3381, 0.8256, 0.6888], ["O", 0.0026, 0.5177, 0.8688], ["Sr", 0.5233, 0.0456, 0.8781], ["O", 0.5606, 0.3822, 0.7524], ["Ga", 0.6179, 0.6648, 0.8726], ["Ga", 0.138, 0.2983, 0.7165], ["Ga", 0.1028, 0.7108, 0.8809], ["O", 0.0419, 0.8786, 0.7454], ["O", 0.8413, 0.6195, 0.7431], ["O", 0.1172, 0.3471, 0.7823], ["O", 0.475, 0.8211, 0.9112], ["O", 0.7863, 0.7713, 0.8548], ["O", 0.8639, 0.7131, 0.797], ["O", 0.3438, 0.521, 0.919], ["O", 0.9729, 0.9864, 0.9604], ["O", 0.4822, 0.4813, 0.6491], ["Ga", 0.3378, 0.851, 0.9377], ["O", 0.488, 0.2343, 0.859], ["O", 0.335, 0.1514, 0.6468], ["O", 0.4881, 0.9902, 0.6496], ["O", 0.2601, 0.5276, 0.8626], ["Ga", 0.2141, 0.788, 0.8247], ["O", 0.9481, 0.2347, 0.7295], ["O", 0.8287, 0.3798, 0.6949], ["O", 0.7638, 0.4856, 0.8492], ["O", 0.0477, 0.761, 0.8447], ["Sr", 0.1397, 0.0151, 0.9239], ["Ga", 0.3535, 0.9039, 0.7684], ["O", 0.0411, 0.2847, 0.8494], ["O", 0.2022, 0.743, 0.7527], ["O", 0.7563, 0.2453, 0.8937], ["O", 0.655, 0.5284, 0.6924], ["Ga", 0.4461, 0.2369, 0.7781], ["O", 0.5908, 0.5003, 0.8046], ["O", 0.4764, 0.0085, 0.9613], ["O", 0.8579, 0.0504, 0.9077], ["O", 0.0287, 0.7772, 0.9073], ["Ga", 0.4924, 0.3199, 0.6611], ["O", 0.8259, 0.6475, 0.9603], ["O", 0.0432, 0.1359, 0.6932], ["O", 0.9866, 0.0274, 0.7943], ["Ga", 0.5233, 0.8549, 0.6769], ["O", 0.1962, 0.369, 0.9612], ["O", 0.1871, 0.1885, 0.7434], ["O", 0.1659, 0.8253, 0.9584], ["O", 0.8351, 0.949, 0.7404], ["O", 0.3446, 0.6874, 0.9603], ["Ga", 0.7956, 0.4979, 0.6733], ["O", 0.0535, 0.3649, 0.9131], ["Sr", 0.365, 0.4957, 0.8176], ["Ga", 0.329, 0.5006, 0.6724], ["O", 0.5054, 0.9071, 0.7491], ["Ga", 0.9786, 0.6578, 0.9392], ["Ga", 0.5032, 0.4029, 0.7167], ["Ga", 0.8599, 0.6748, 0.8369], ["O", 0.488, 0.3506, 0.919], ["Ga", 0.8598, 0.0568, 0.707], ["O", 0.1648, 0.8234, 0.6476], ["O", 0.632, 0.6582, 0.9123], ["O", 0.882, 0.2042, 0.651], ["Ga", 0.0266, 0.8717, 0.7864], ["Ga", 0.1939, 0.5871, 0.7723], ["O", 0.4001, 0.8666, 0.8066], ["Ga", 0.9971, 0.8183, 0.6708], ["Ga", 0.7198, 0.1967, 0.8092], ["O", 0.484, 0.2453, 0.697], ["O", 0.2972, 0.6259, 0.6482], ["O", 0.52, 0.7535, 0.8543], ["Ga", 0.9463, 0.3156, 0.7675], ["O", 0.1588, 0.5993, 0.812], ["O", 0.5165, 0.5226, 0.9615], ["O", 0.1404, 0.447, 0.6918], ["Ga", 0.9605, 0.3599, 0.6736], ["Ga", 0.4735, 0.1703, 0.944], ["O", 0.3692, 0.0746, 0.7524], ["O", 0.2064, 0.675, 0.9122], ["Ga", 0.2026, 0.037, 0.7309], ["Ga", 0.1798, 0.5183, 0.9384], ["Ga", 0.6962, 0.5698, 0.7721], ["O", 0.025, 0.5271, 0.9579], ["O", 0.0088, 0.5192, 0.6491], ["Ga", 0.5545, 0.8697, 0.8224], ["O", 0.5817, 0.2409, 0.803], ["Ga", 0.8341, 0.7815, 0.7319], ["Ga", 0.0367, 0.4418, 0.8355], ["O", 0.0265, 0.9734, 0.6461], ["O", 0.2878, 0.8088, 0.8628], ["Ga", 0.8737, 0.2239, 0.9192], ["O", 0.3258, 0.1945, 0.9605], ["O", 0.5044, 0.4805, 0.8593], ["O", 0.3688, 0.6083, 0.7708], ["O", 0.6529, 0.8452, 0.7926], ["Ga", 0.3511, 0.6953, 0.8824], ["O", 0.6334, 0.3271, 0.9593], ["O", 0.6637, 0.3632, 0.646], ["O", 0.4908, 0.6753, 0.6913], ["Ga", 0.531, 0.7581, 0.7577], ["Ga", 0.0212, 0.651, 0.7355], ["Ga", 0.655, 0.6862, 0.6757], ["O", 0.1984, 0.9057, 0.7971], ["Ga", 0.5071, 0.6932, 0.9354], ["Ga", 0.1589, 0.3615, 0.8821], ["O", 0.3702, 0.0311, 0.9159], ["Ga", 0.8211, 0.4284, 0.8831], ["O", 0.6804, 0.0001, 0.6962], ["O", 0.1954, 0.001, 0.6913], ["Sr", 0.6307, 0.16, 0.7223], ["Ga", 0.1728, 0.6701, 0.6705], ["Ga", 0.1484, 0.2, 0.7823], ["O", 0.8422, 0.8148, 0.6924], ["Sr", 0.8865, 0.0323, 0.8564], ["Ga", 0.4162, 0.3181, 0.8821], ["O", 0.8117, 0.5174, 0.915], ["O", 0.315, 0.2513, 0.7996], ["O", 0.6427, 0.8105, 0.6489], ["O", 0.0198, 0.4942, 0.7529], ["O", 0.8901, 0.3573, 0.8079], ["O", 0.681, 0.0528, 0.8347], ["Ga", 0.6646, 0.5125, 0.9366], ["O", 0.229, 0.2428, 0.8906], ["Ga", 0.3256, 0.9702, 0.6683]]}, "definitions": "The barrier for holes is the channel's valence edge less the insulator's, and that for electrons is the insulator's conduction edge less the channel's. By our own rule, the glass's valence edge passes over one filled level for every 20 anions, which in oxides usually puts it 0.2 to 0.7 eV under the highest, and with nitrogen can put it further. Its conduction edge passes over up to as many empty levels that are spread over fewer than ten atoms.", "run_times": ["r²SCAN and HSE06 on the channel's crystal (4 atoms): 11 s on 16 vCPUs (Intel Xeon).", "melt, quench and vibrations of the glass with PET-MAD, 6 runs (120 atoms): 3,302 to 3,759 s each on 4 vCPUs (AMD EPYC).", "r²SCAN relaxation of the glass in the DFT code, 6 runs (120 atoms): 122 to 417 s each on 16 vCPUs (AMD EPYC, Intel Xeon).", "levels of the glass in the DFT code, once with HSE06 and twice with dielectric-dependent PBE0, 6 runs (120 atoms): 398 to 7,417 s each on 16 vCPUs (AMD EPYC, Intel Xeon).", "melt and quench of the insulator on the channel with PET-MAD, 10 runs (302 atoms): 1,007 to 2,652 s each on 16 vCPUs (AMD EPYC, Intel Xeon).", "r²SCAN relaxation of the stack in the DFT code, 10 runs (392 atoms): 296 to 719 s each on 16 vCPUs (AMD EPYC, Intel Xeon)."]}